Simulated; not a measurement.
{"formula": "IrAsTe4", "space_group": "P2/m", "property": "optical response and colour of a metal", "method": {"name": "r²SCAN+rVV10", "program": "dft", "known_error": "In our tests on 21 metals, its reflectance near 633 nm missed the measured one by 4 percentage points in the median, but by 19 to 28 in copper, TiN and AuAl₂, and in an earlier test by 38 in VN."}, "notes": ["The spectrum is that of independent particles, without local fields or spin–orbit coupling. The free electrons' damping isn't calculated, but taken as 0.1 eV. The transitions between bands are smeared by 0.1 eV, and their lifetimes, which would smooth peaks and dips, are left out.", "A reflectance is a flat surface's at normal incidence, and the colour is that of its mirror reflection in daylight. They and ε are means over polarisations. The film is free-standing and has that mean ε, and the sunlight is AM1.5G. The sphere is far smaller than the wavelength, and a value for a range is a mean over photon energy.", "Local fields would change ε most for light polarised perpendicular to its layers.", "The lowest plasmon is taken as the first energy at which ε₁ rises through zero with an ε₂ under 2, or under 5 if that zero is sharp. The strongest peak of energy loss can lie far higher. Over 8 eV ε₁ often grazes zero, so the plasmon can be many eV wide, and another zero could have counted. Its energy hasn't been tested against measurement."], "structure": {"cell": {"a": 5.519, "b": 3.996, "c": 7.005, "beta": 91.43}, "sites": [["Ir", "1a", 0, 0, 0], ["As", "1f", 0, 0.5, 0.5], ["Te", "2m", 0.2743, 0, 0.315], ["Te", "2n", 0.2613, 0.5, 0.8556]], "relaxed_in": "r²SCAN+rVV10", "starting_structure": "a calculated one from the Open Quantum Materials Database"}, "values": {"unscreened_plasma_energy_of_free_electrons_eV": 4.53, "least_unscreened_plasma_energy_over_polarisations_eV": 4.2, "polarisation_of_plasmon_and_onset": "in the direction in which the crystal conducts best", "lowest_plasmon_eV": 18.98, "interband_onset_eV": null, "reflectance_percent": {"450 nm": 63, "550 nm": 59, "633 nm": 57, "650 nm": 56}, "permittivity_at_633_nm": {"ε1": 9.7, "ε2": 30}, "interband_ε2": {"0.5 eV": 41, "0.75 eV": 20, "1 eV": 26, "1.25 eV": 21, "1.5 eV": 21, "2 eV": 31, "3 eV": 17, "5 eV": 6.1}, "colour_CIELAB": {"L*": 82, "a*": -1, "b*": -3, "C*": 3}, "sunlight_absorbed_by_an_opaque_piece_percent": 41, "daylight_through_a_10_nm_film_percent": 14, "width_of_hyperbolic_range_eV": 0.0, "absorption_of_a_small_sphere_in_water_um2_per_um3": {"400 to 700 nm": 10, "700 to 1350 nm": 5.0}, "mean_interband_ε2_from_800_to_2500_nm": 23}, "ground_state": {"method": "r²SCAN+rVV10", "program": "dft", "energy_above_hull_meV_per_atom": 99, "magnetic_order": "none"}, "notes_on_the_results": {"notes": ["The free electrons' plasma energy is 4.53 eV (4.9 along b, 4.5 at 26° from a and 4.2 at 27° from c). The plasmon is given for light polarised in the direction in which the crystal conducts best. That polarisation's ε₁ first rises through zero at 1.27 eV, but with an ε₂ of 19 that is too damped to count as a plasmon. The lowest zero that is sharp, or has little loss, is the plasmon at 18.98 eV.", "Up to 8 eV, the mean ε₂ of the transitions between bands has a local peak of 32 at 2.1 eV. For light polarised in the direction in which the crystal conducts best, the ε₂ of the transitions between bands is already over 1 at 0.3 eV, the lowest energy that is looked at, so no onset is given. A clear window, in which it stays under 1 just above the plasmon, is looked for only where the plasmon lies under 5 eV.", "Between 0.5 and 5 eV, a small sphere of it in water absorbs with its most prominent peak at 1.34 eV, where its cross-section for each volume is 6.1 μm² per μm³ and ε is 3.0 + 17i for the polarisation that absorbs most. By 5 eV that cross-section has risen further, to 88. The sphere's plasmon needs ε₁ near −3.5 and a small ε₂.", "From 0.76 eV to 1.26 eV, ε₁ is negative for one polarisation and positive for another, and that is the widest of several such stretches. But to count as hyperbolic it has to be larger in size than ε₂ in both, and no such range is 0.05 eV wide. Within that stretch it comes nearest at 0.88 eV, where ε is −21 + 26i along b and 15 + 23i at 23° from c."]}, "run_times": {"this_property": ["r²SCAN+rVV10 single point with independent-particle optics (6 atoms, 384 k-points, 96-point k-mesh for the optics, 98 bands, k·p interpolation between the k-points): 55 s on 4 vCPUs (AMD EPYC)."]}}